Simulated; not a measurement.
{"formula": "Na2CoAuH6", "space_group": "P-3m1", "property": "refractive index and optical absorption", "method": {"name": "r²SCAN by independent particles, moved to HSE06's gap, without excitons, local fields, phonons or spin–orbit coupling", "program": "dft", "known_error": "In our tests on 54 crystals with direct gaps over 1.2 eV, it missed the refractive index measured below the gap by 3% on average, while Abbe numbers were about a quarter too high, and absorption near the edge was often only half the measured."}, "notes": ["If p, d or f levels of Au form a band edge, spin–orbit coupling mixes them, which can brighten a weak or forbidden transition, though not one that parity forbids, and can shrink the spread between polarisations.", "The onsets share the error of HSE06's gap. In our tests on eight compounds of Cr, Fe, Co or Ni without moments, HSE06's gap was always wider than the measured one, by 0.5 to 2.3 eV, about as much as it lay above plain r²SCAN's.", "The remaining notes are on the crystal's structure and ground state.", "The gap in r²SCAN is typically 20 to 30% too narrow, by our tests.", "With spin–orbit coupling a gap in r²SCAN is usually too narrow, so it needn't be nearer the real one than the gap without.", "r²SCAN puts the magnetic metals Cr, Fe and Co too low in energy beside many of their compounds, so this crystal's energy above the hull may be too high."], "caution": "Some of these results are doubtful; see the notes after them.", "structure": {"cell": {"a": 5.005, "c": 5.055}, "sites": [["Na", "2d", "1/3", "2/3", 0.187], ["Co", "1a", 0, 0, 0], ["Au", "1b", 0, 0, 0.5], ["H", "6i", 0.1482, 0.8518, 0.833]], "relaxed_in": "r²SCAN", "starting_structure": "a calculated one from the Alexandria database"}, "values": {"refractive_index_at_long_wavelengths": 2.13, "electronic_permittivity": 4.55, "refractive_index_at_589_nm": 2.29, "refractive_index_at_589_nm_by_polarisation": {"across c": 2.0, "along c": 2.79}, "birefringence_at_long_wavelengths": 0.598, "birefringence_at_589_nm": 0.794, "abbe_number": null, "onset_of_direct_absorption_at_1_per_μm_eV": 2.73, "onset_above_band_gap_eV": 0.72, "onset_of_direct_absorption_at_10_per_μm_eV": 3.17, "direct_absorption_at_589_nm_per_μm": 0, "efficiency_of_an_ideal_solar_cell_0.5_μm_thick_by_direct_absorption_percent": 8.9}, "ground_state": {"method": "r²SCAN", "program": "dft", "energy_above_hull_meV_per_atom": 51, "magnetic_order": "none"}, "notes_on_the_results": {"notes": ["Every transition is moved up by 0.71 eV, which makes the least direct gap 2.32 eV, as in HSE06. The band gap in HSE06 is 2.02 eV, and without phonons nothing is absorbed between the two.", "The transition across r²SCAN's least direct gap, at L, is weak: its Kane energy 2|p|²/m is 0.10 eV, as a mean over polarisations (0.14 across c and 0.00 along c). The first transition at that point whose mean Kane energy is 1 eV or more lies 0.96 eV higher.", "Direct absorption that is under 1 per μm, but can still matter in a thick piece, begins at the least direct gap of 2.32 eV.", "Some polarisation reaches 1 per μm at 2.40 eV, and at 2.94 eV all of them do, a spread of 0.54 eV. By axis, it is first reached at 2.40 eV across c and 2.94 eV along c.", "Up to 9 eV, the mean ε₂, smoothed by 0.1 eV, has peaks of 4.9 at 4.2 eV, 4.6 at 5.5 eV and 6.1 at 7.0 eV.", "The mean index rises by 0.1546 from 656 to 486 nm, for an Abbe number of 8.4, which doesn't count, since the crystal absorbs at or near those wavelengths.", "Sunlight (AM1.5G) offers 14.2 mA/cm² above the band gap of 2.02 eV, of which a film 500 nm thick on a mirror, with no reflection at its front, absorbs 5.7 by direct transitions. With only the radiative loss of a perfect absorber with that gap, a film's efficiency would be 8.9%.", "Spin–orbit coupling, which is left out, narrows the least direct gap by 0.10 eV, and may move the onsets by as much.", "If this gap lies between the filled and the empty d levels of Co, HSE06 may overstate it, since in pyrite it sets such levels over 1 eV farther apart than GW does (Zhang and Jiang, 2021, Front. Chem. 9, 747972). The onsets would then be too high, and the index too low."]}, "run_times": {"this_property": ["HSE06 single point (10 atoms, 144 k-points): 15 s on 16 vCPUs (Intel Xeon).", "r²SCAN single point with independent-particle optics (10 atoms, 180 k-points, 62 bands, k·p interpolation between the k-points): 69 s on 4 vCPUs (Intel Xeon).", "r²SCAN single point with independent-particle optics (10 atoms, 180 k-points, 1 k-point for the optics, 20 empty bands): 17 s on 4 vCPUs (Intel Xeon).", "Together these used 9.7 vCPU-minutes."]}}